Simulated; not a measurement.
{"formula": "NaY(PO4)F", "space_group": "C2/m", "property": "doping limits", "method": {"name": "r²SCAN supercells of the charged native defects, at one k-point, corrected for their size, and set against HSE06's band edges", "program": "VASP 6.6.1, with our DFT code for the band edges and the permittivity, and pydefect 0.10.1 for the correction", "known_error": "Where two crystals' limits differed by 0.75 eV or more, the one with the lower value had reached the higher measured carrier density in 26 of 26 p-type pairs, mostly against three oxides, and 36 of 47 n-type ones, and in wide gaps the limits can be too hopeful by 0.7 eV or more."}, "notes": ["A limit is the Fermi level at which the first of these native defects costs nothing, and says nothing of whether a dopant dissolves or is shallow. The growth may be as rich in F as the element is at 0 K, and isn't limited by the hot gas.", "The remaining notes are on the crystal's structure and ground state.", "The gap in r²SCAN is typically 20 to 30% too narrow, by our tests."], "caution": "Some of these results are doubtful; see the notes after them.", "values": {"host_band_gap_eV": 7.52, "p_type_limit_above_valence_band_eV": 1.55, "n_type_limit_below_conduction_band_eV": 2.47, "growth_for_these_limits": "the best for each doping", "are_only_lower_bounds": true}, "structure": {"cell": {"a": 8.916, "b": 6.936, "c": 6.472, "beta": 105.99}, "sites": [["Na", "4g", 0, 0.205, 0], ["Y", "4i", 0.2172, 0, 0.6175], ["P", "4i", 0.346, 0, 0.2233], ["O", "4i", 0.2411, 0, 0.992], ["O", "4i", 0.4821, 0, 0.7744], ["O", "8j", 0.1938, 0.3243, 0.6544], ["F", "4i", 0.0192, 0, 0.3096]], "relaxed_in": "r²SCAN", "starting_structure": "a calculated one from the Materials Project"}, "ground_state": {"method": "r²SCAN", "program": "our DFT code", "energy_above_hull_meV_per_atom": 2, "magnetic_order": "none"}, "notes_on_the_results": {"notes": ["The limits are from vacancies of Na, Y, P, O and F; the vacancy of a whole PO₄ ion; interstitial Na, Y, P, O and F; the antisites F on O, F on Na, F on Y, F on P, O on Na, O on Y, O on P, Na on F, Na on O, Y on F, Y on O, Y on Na, P on F, P on O, P on Na, P on Y, O on F, Na on Y and Y on P. Net charges are in brackets, with any spin. With its electrons paired, each is taken at its usual charges, or, if it has none, at growing charges of both signs, up to one that is too great for it, and beyond 4 only as far as its ions' full charges lead. Unpaired electrons are tried where one of those states has a level for them. A listed state needn't be the defect's stable one anywhere in the gap, and at a high charge may include carriers that the host traps beside it. No molecular ion was calculated as an interstitial. The supercell has 64 atoms, and its images lie 9.5 Å apart. There, at one mean-value k-point, away from Γ, VASP relaxed 250 defect structures with PBEsol, and then, with r²SCAN, each defect's best at each charge that it held. A relaxation stops, often at its first step in the second functional, once it is predicted to gain under 4 meV more in the first or 8 meV in the second, and that gain is counted. One that runs out of steps may have up to 50 meV left. The size correction (after Kumagai and Oba) uses a static permittivity of 8.4 to 12.1 by axis.", "Aligned by the mean electrostatic potential, HSE06's valence-band top lies 0.84 eV below r²SCAN's, and its conduction-band bottom 0.23 eV above r²SCAN's, whose gap is 6.44 eV with the supercell's settings. The chemical potentials are bounded by the crystal's competing phases, calculated in our DFT code with r²SCAN at 0 K, and by O₂ at 1000 K and 1 bar, with free energies from CODATA and the NIST-JANAF tables. Any lower form of its own formula is ignored. These energies put the crystal 2 meV per atom above its competing phases of other formulas, which is within the functional's error, so it is taken as level with them, which narrows the chemical potentials' range or fixes them.", "p-type limit: 1.55 eV, counted from the valence-band top into the gap. With the Fermi level there, F on O (+) and the F vacancy (+) cost nothing. This is with chemical potentials, counted from the elements at 0 K, of −3.02 eV for Na, −9.58 eV for Y, −5.82 eV for P, −1.10 eV for O and −2.88 eV for F, in equilibrium with O₂ gas at 1000 K and 1 bar, solid NaF from the Materials Project, solid YPO₄ from the Materials Project and solid Na₅P₃O₁₀ from the Materials Project.", "In that growth, with the Fermi level at the valence-band top, the formation energies, in the order in which the donors would pin it, are −1.55 eV for F on O (+), −1.55 eV for the F vacancy (+), −2.83 eV for Y on Na (2+), −2.46 eV for the O vacancy (2+), −2.02 eV for Na on F (2+), −2.86 eV for the PO₄ vacancy (3+), −2.79 eV for Na on O (3+), −0.50 eV for interstitial Na (+), −1.00 eV for P on Na (4+), −0.33 eV for interstitial Y (3+), 0.04 eV for interstitial P (5+), 1.00 eV for P on F (4+), 1.90 eV for P on O (5+), 1.79 eV for P on Na (3+, spin 1/2), 1.23 eV for Na on O (2+, spin 1/2), 2.51 eV for interstitial P (4+, spin 1/2), 2.55 eV for Y on O (4+, spin 1/2), 2.87 eV for P on O (4+, spin 1/2), 1.49 eV for the PO₄ vacancy (2+, spin 1/2), 2.59 eV for Y on F (3+, spin 1/2), 2.21 eV for P on Y (2+), 3.32 eV for P on F (3+, spin 1/2), 3.55 eV for Y on O (3+), 4.37 eV for P on O (3+), 9.79 eV for F on P (5+, spin 3/2), 4.06 eV for interstitial Y (2+, spin 1/2), 4.58 eV for O on P (2+, spin 1/2), 9.61 eV for F on P (4+, spin 1), 2.53 eV for interstitial F (+), 5.32 eV for P on F (2+), 8.87 eV for F on P (3+, spin 1/2), 2.96 eV for Y on Na (+, spin 1/2), 3.03 eV for O on Na (+), 6.43 eV for P on O (2+, spin 1/2), 3.27 eV for the O vacancy (+, spin 1/2), 3.56 eV for Na on F (+, spin 1/2), 3.60 eV for Na on O (+), 7.68 eV for Y on O (2+, spin 1/2), 7.68 eV for Y on F (2+), 5.03 eV for P on Y (+, spin 1/2), 10.39 eV for F on P (2+), 6.08 eV for O on P (+, spin 1), 8.44 eV for P on F (+, spin 1/2), 8.68 eV for P on O (+), 10.76 eV for O on Y (+), 10.92 eV for F on P (+, spin 1/2), 12.71 eV for Y on O (+) and 13.22 eV for Y on F (+, spin 1/2). Where a defect costs more at a greater charge, by these energies it never takes that charge with the Fermi level in the gap. For Y on F (4+), a lower form of Y on O (3+), Y on O (5+), P on F (6+), a lower form of P on O (5+) and P on Y (3+) there is only a rough estimate from PBEsol, by which each would pin the Fermi level later. F on O (+) has 1 P at 1.63 Å, where O had 1 P at 1.53 Å.", "n-type limit: 2.47 eV, counted from the conduction-band bottom into the gap. With the Fermi level there, the Na vacancy (−) costs nothing. This is with chemical potentials, counted from the elements at 0 K, of −1.04 eV for Na, −3.80 eV for Y, −0.13 eV for P, −3.97 eV for O and −4.86 eV for F, in equilibrium with solid NaF from the Materials Project, solid YPO₄ from the Materials Project, solid Na₃P₇ (structure by analogy), solid YOF from the Materials Project and solid Na₃Y(PO₄)₂ (structure by analogy). The limit depends on how stable solid Na₃P₇ and solid Na₃Y(PO₄)₂ really are, for which only a predicted structure was used.", "In that growth, with the Fermi level at the conduction-band bottom, the formation energies, in the order in which the acceptors would pin it, are −2.47 eV for the Na vacancy (−), −4.32 eV for Na on Y (2−), −1.92 eV for O on F (−), −3.18 eV for F on Na (2−), −4.61 eV for the Y vacancy (3−), −3.85 eV for O on Na (3−), −1.02 eV for interstitial F (−), −1.76 eV for interstitial O (2−), −3.24 eV for F on Y (4−), −3.69 eV for the P vacancy (5−), −2.80 eV for O on Y (4−, spin 1/2), −1.75 eV for P on O (3−), −0.59 eV for P on F (2−), −1.06 eV for the P vacancy (4−, spin 1/2), −0.76 eV for F on Y (3−, spin 1/2), −0.17 eV for P on O (−), −0.23 eV for Y on P (2−), −0.22 eV for O on Na (2−, spin 1/2), 0.04 eV for O on P (5−), 0.36 eV for P on O (2−, spin 1/2), 0.72 eV for Na on O (4−, spin 1/2), 0.72 eV for Na on O (3−), 0.98 eV for O on Y (3−), 0.96 eV for the Y vacancy (2−, spin 1/2), 3.03 eV for O on P (4−, spin 1/2), 3.88 eV for F on P (4−), 1.11 eV for the F vacancy (−), 2.61 eV for Na on O (2−, spin 1/2), 1.56 eV for P on F (−, spin 1/2), 5.74 eV for O on P (3−), 5.98 eV for F on P (3−, spin 1/2), 2.15 eV for interstitial O (−, spin 1/2), 2.24 eV for F on Na (−, spin 1/2), 2.53 eV for Na on Y (−, spin 1/2), 5.35 eV for O on Y (2−, spin 1/2), 5.60 eV for Na on F (2−), 5.65 eV for F on Y (2−), 2.86 eV for Na on O (−), 8.79 eV for Y on O (3−), 3.62 eV for O on Na (−), 4.26 eV for Y on P (−, spin 1/2), 8.62 eV for Y on O (2−, spin 1/2), 9.41 eV for O on P (2−, spin 1/2), 10.36 eV for F on P (2−, spin 1), 5.65 eV for Na on F (−, spin 1/2), 8.73 eV for Y on O (−), 11.42 eV for O on Y (−), 12.58 eV for F on Y (−, spin 1/2), 13.52 eV for O on P (−, spin 1) and 14.95 eV for F on P (−, spin 1/2). Where a defect costs more at a greater charge, by these energies it never takes that charge with the Fermi level in the gap. For a lower form of F on P (4−), F on P (6−), F on P (5−), O on Y (5−), O on P (7−), O on P (6−), Na on F (3−), Y on F (2−), Y on F (4−), a lower form of Y on O (−), a lower form of Y on O (3−), a lower form of Y on O (2−, spin 1/2), Y on O (4−), P on F (4−) and P on O (4−) there is only a rough estimate from PBEsol, by which each would pin the Fermi level later. Around the Na vacancy (−), its 2 nearest F (at first 2.42 Å away) move about 0.15 Å outwards, its 4 nearest O (at first 2.49 to 2.59 Å away) move about 0.15 Å outwards, and its nearest Na (at first 2.84 Å away) moves about 0.5 Å inwards.", "HSE06 often falls short in a gap this wide. DD-RSH-CAM, a hybrid whose exact exchange follows the crystal's screening in r²SCAN, puts the band edges 10.0 eV apart, by our DFT code and without spin–orbit coupling. In oxides that is often 0.5 eV or more too wide. With its edges in place of HSE06's, the same defects would give a p-type limit of 3.31 eV and an n-type limit of 3.17 eV. That can't be trusted across so large a difference, but the limits from HSE06 are probably too hopeful.", "F on Na (2+), F on Na (+), F on Y (2+), F on Y (+), O on Na (3+), O on Na (2+), O on Y (3+), O on Y (2+), O on P (3+), Na on F (4+), Na on F (3+), P on O (7+) and P on O (6+) are left out, since each doesn't hold that charge here, and takes electrons from the valence band or from distant atoms. F on Na (4−), F on Na (3−) and Na on F (4−) are left out, since each doesn't hold that charge here, and gives electrons to the conduction band or to distant atoms. Whether a defect holds a charge was tested only in PBEsol or r²SCAN, so a state that is left out might be held with the Fermi level between r²SCAN's band edge and HSE06's. A hole or an electron in a wide orbital that is made of a band's own states is taken to move with that band's edge from r²SCAN to HSE06. The formation energies above include that change, which is 0.84 eV for F on P (4+, spin 1), 0.84 eV for F on P (5+, spin 3/2), 1.68 eV for O on Y (+), 0.84 eV for F on Y (−, spin 1/2) and 0.84 eV for Na on Y (−, spin 1/2)."]}, "run_times": {"this_property": ["Our DFT code, r²SCAN single point (16 atoms, 48 k-points): 9 s on 4 vCPUs (Intel Xeon).", "Our DFT code, HSE06 single point with band energies (16 atoms, 30 k-points, bands at 2 k-points): 37 s on 16 vCPUs (Intel Xeon).", "Our DFT code, r²SCAN single point with band energies (16 atoms, 100 k-points, bands at 4 k-points): 13 s on 4 vCPUs (Intel Xeon).", "Our DFT code, r²SCAN DFPT Γ-point phonons, permittivity and Born charges with their ground state (16 atoms, 48 k-points, further k-points of its own for the field's response): 28 s on 16 vCPUs (AMD EPYC).", "pydefect, finite-size charge corrections, 354 runs: 1 to 5 s each on 4 vCPUs, summing to 14 min.", "Our DFT code, r²SCAN DFPT permittivity and Born charges with their ground state (16 atoms, 48 k-points, further k-points of its own for the field's response): 14 s on 4 vCPUs (Intel Xeon 6975P-C).", "Our DFT code, RPA@r²SCAN dielectric matrix at one q-point with its ground state (16 atoms, 4 k-points, 803 empty bands, 150 eV screening cutoff): 19 s on 16 vCPUs (AMD EPYC).", "Our DFT code, DD-RSH-CAM single point (16 atoms, 30 k-points): 62 s on 16 vCPUs (Intel Xeon).", "Our DFT code, DD-RSH-CAM's screened stand-in single point with band energies (16 atoms, 30 k-points, bands at 2 k-points): 44 s on 16 vCPUs (Intel Xeon).", "Its runs, timed or not, include those on the perfect crystal, and any on an element, but not those behind its hull of competing phases."]}}